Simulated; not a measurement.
{"step": "AlH(CH3)2F* → Al(CH3)2F* + H*", "face": "RuAl(100)", "about": "Part of a network of reactions for the thermal atomic layer deposition of RuAl on itself. The slab was cut from the crystal at rev-vdW-DF2's lattice (a = 2.993 Å), and is 8.8 Å thick, with its lowest 57% of atoms held and Al outermost. In rev-vdW-DF2 it had the lowest surface energy of 8 endings of 5 low-index faces that aren't polar, each in its smallest cell, at chemical potentials midway between those of the film's equilibria with its two neighbouring solids. In rev-vdW-DF2's tests of this slab with Cl, CO and an adatom, a finer k-mesh than the energies' moved an energy of adsorption by up to 0.02 eV (0.9%), a wider cell (where the site was the same) by 0.02 eV (0.9%), and more held layers by 0.02 eV (1.2%), where the percentages are of those energies' mean size.", "method": "Plane-wave PAW DFT in our DFT code. rev-vdW-DF2 made the structures and vibrations, from starts that learned potentials proposed, and r²SCAN+rVV10, optB88-vdW and RPBE are single points on those structures. optB88-vdW is close kin to rev-vdW-DF2, so their agreement shows little, and RPBE has no dispersion, so it binds large fragments too weakly. A star marks what is adsorbed. Each fragment is alone in its cell on a clean face, where a film that grows is crowded and rough. Energies are electronic, with no zero-point energy unless they say so. The slab is Al48Ru36, with its lowest 48 atoms held, in a cell of 1.07 nm² by 27.5 Å, with a dipole correction. Its k-mesh is 2×2 shifted for structures and 3×3 for energies, which are extrapolated from a Gaussian smearing of 0.2 eV. Each energy had a search for lower electronic states. rev-vdW-DF2's also tested for a magnet, and the other methods have spin only where it found one. Wavenumbers are with the slab held still, so by the reduced mass the stretch of a bond to one of its atoms is too low, by up to about half where that atom is much the lighter. Reactants and products are each at their lowest found, and apart, from runs that aren't among those timed here. Atoms count as bonded within 1.22 times the sum of their covalent radii plus 0.1 Å, and hollows of different stacking aren't told apart.", "search": "The learned potential PET-MAD began 18 scans and 40 guesses with the bonds half made, and refined the lowest, which it also tried at 24 other places. Another learned potential climbed from 32 copies of the lowest tops. DFT tried 1 of the lowest paths, and a lower one may exist. Moves between sites and conformers are taken to be faster than the step. One calculator jumped between all these structures, which is the likely cause of any warning on its trajectory's energy.", "known_errors": ["Against 15 barriers of small molecules on Ru, Rh, Ir and NiAl, derived from measurements (three are those of functionals that match molecular beams, one of them RPBE), the mean absolute error was 0.41 eV (46% of the mean size) in rev-vdW-DF2, 0.50 (55%) in r²SCAN+rVV10, 0.35 (39%) in optB88-vdW and 0.16 (18%) in RPBE. On average rev-vdW-DF2 put the 7 from the gas 0.56 eV (77%) too low, the 5 splittings on the surface 0.29 eV (31%) too low and the 3 recombinations 0.28 eV (22%) too high. In rev-vdW-DF2, 29 differences between them of over 0.2 eV (0.87 on average) were 58% off, and 86% had the right sign. So rev-vdW-DF2 missed our pass mark (0.2 eV and 25%, with differences under 50% off and 85% right in sign). RPBE met it. Trends between faces are barely tested. No measured case had a halogen, a precursor or a large ligand, or was on Mo or a silicide.", "In all 26 whole reactions that were checked against tabulated enthalpies (of metal halides, carbonyls and RuO₄), all four methods put the way from the gaseous precursor to the film too far uphill, by a mean 1.6 to 1.9 eV a molecule (47% to 57% of the mean size). Their spread doesn't show this error, and how it's shared among the steps is unknown.", "A random 162 steps were searched again on PET-MAD alone, about three times as hard and from another seed. In rev-vdW-DF2 its top was over 0.1 eV lower (about 14% of a typical barrier) in 24, and that much higher in 11. Only 10 of the lower ones were converged saddles that lead to the products, and those were at most 0.5 eV lower.", "As a test of the program alone, VASP made r²SCAN+rVV10 single points on the same structures for 1099 steps of smaller fragments without spin. Its barriers differed from our DFT code's by a mean 0.004 eV (0.6% of their mean size), and by at most 0.03."], "outcome": "On the lowest proposed path DFT couldn't converge this step's saddle, so the barrier is only an estimate, which may be too high or too low. The top is no stationary point: DFT relaxed it with its reacting coordinates held where PET-MAD's path was highest, and with springs on any other bond within the adsorbate that was about to part. ", "reaction_energy_eV": {"rev-vdW-DF2": 0.33, "r²SCAN+rVV10": 0.47, "optB88-vdW": 0.27, "RPBE": 0.19, "range": "0.28 eV, 89% of their mean size (0.20 eV without RPBE)", "signs": "agree"}, "in_rev-vdW-DF2": {"apart": {"AlH(CH3)2F*": "Al to 4 Al and 1 Ru; C to 1 Al (×2); F to 1 Al; H to 1 Al", "Al(CH3)2F*": "Al to 4 Al and 1 Ru; C to 1 Al; F to 1 Al", "H*": "H to 1 Al"}, "at_the_top": {"bonds_to_the_slab_Å": {"Al1–Ru(s)": [2.6], "Al1–Al(s)": [2.61, 2.71, 2.93, 2.95], "C6–Al(s)": [2.23], "F10–Al(s)": [1.88], "H11–Al(s)": [1.75]}, "own_bonds_Å": {"Al1–C2": 1.97, "Al1–C6": 2.15, "Al1–F10": 1.86}, "bader_charge_e": -1.15, "bader_charges_e": {"Al1": 2.17, "C2": -0.7, "C6": -0.88, "F10": -0.96}, "work_function_eV": {"clean": 3.36, "with_it": 3.76}, "d_band_centre_of_the_bonded_atoms_when_clean_eV": -1.24, "largest_move_of_a_slab_atom_Å": 0.43, "wavenumbers_cm-1": "177i 88 99 125 137 168 197 206 213 238 285 352 417 458 537 609 616 637 651 673 1178 1205 1257 1387 1388 1396 1403 2905 2918 2951 2982 2998 3010", "structure_Å": "Al1 0.00 0.00 1.76; C2 -0.70 -1.12 3.22; H3 -0.25 -2.13 3.23; H4 -0.46 -0.66 4.20; H5 -1.79 -1.25 3.16; C6 2.02 0.26 2.43; H7 1.63 0.98 3.17; H8 2.19 -0.71 2.94; H9 3.03 0.65 2.21; F10 -0.54 1.76 1.98; H11 -3.29 0.18 1.50; Ru(s) -0.16 -0.13 -0.83; Al(s) 0.31 -2.34 0.03; Al(s) -0.60 2.08 0.14; Al(s) 2.08 0.29 0.20; Al(s) -2.42 -0.51 0.15"}}, "run_times": ["a search for a fragment's poses with the learned potential PET-MAD (95 atoms): 429 s on 16 vCPUs (AMD EPYC).", "a search for a step's saddles with the learned potential PET-MAD (95 atoms): 1,368 s on 16 vCPUs (AMD EPYC).", "rev-vdW-DF2 search for a saddle and its ends in our DFT code, with the learned potential PET-MAD choosing the steps (95 atoms): 3,223 s on 16 vCPUs (AMD EPYC).", "rev-vdW-DF2 relaxation of a slab in our DFT code (84 atoms): 28 s on 16 vCPUs (AMD EPYC).", "rev-vdW-DF2 single point on a slab in our DFT code, with a search for lower electronic states, 3 runs (84 to 95 atoms): 16 to 228 s each on 16 vCPUs (AMD EPYC).", "r²SCAN+rVV10 single point on a slab in our DFT code, with a search for lower electronic states, 2 runs (84 to 95 atoms): 105 to 144 s each on 16 vCPUs (AMD EPYC).", "optB88-vdW single point on a slab in our DFT code, with a search for lower electronic states, 2 runs (84 to 95 atoms): 30 to 123 s each on 16 vCPUs (AMD EPYC, Intel Xeon).", "RPBE single point on a slab in our DFT code, with a search for lower electronic states, 2 runs (84 to 95 atoms): 25 to 36 s each on 16 vCPUs (AMD EPYC).", "searches for saddles and their ends with a learned potential, and not DFT (95 atoms): 9 s on one shared H100.", "rev-vdW-DF2 force constants of an adsorbate by finite differences in our DFT code, 2 runs (95 atoms): 545 to 586 s each on 16 vCPUs (AMD EPYC)."]}